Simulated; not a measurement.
{"formula": "LaPd2B2C", "space_group": "I4/mmm", "property": "plasma frequency and Fermi velocity", "method": {"name": "r²SCAN", "program": "The DFT code and BoltzTraP2 26.3.1", "known_error": "In our tests on 28 metals, its plasma frequencies missed the measured ones by 13% in the median and were mostly too high, most of all in the magnets Fe and FeSn, at 1.7 and 2.6 times the measured."}, "notes": ["BoltzTraP2 interpolated the bands from 556 irreducible k-points. The sums over the Fermi surface are at 300 K, without spin–orbit coupling. The plasma frequency is Drude's, unscreened. All electrons are taken to have one mean free path λ, which isn't calculated. Correlations that make electrons heavier are left out."], "structure": {"cell": {"a": 3.963, "c": 10.277}, "sites": [["La", "2a", 0, 0, 0], ["Pd", "4d", 0, 0.5, 0.25], ["B", "4e", 0, 0, 0.3564], ["C", "2b", 0, 0, 0.5]], "relaxed_in": "r²SCAN", "starting_structure": "a calculated one from the Materials Project"}, "values": {"plasma_frequency_eV": 4.75, "rms_fermi_velocity_1e5_m_per_s": 6.04, "resistivity_times_mean_free_path_1e-16_ohm_m2": 13.5, "lowest_plasma_frequency_eV": 4.09, "highest_plasma_frequency_eV": 5.05, "resistivity_times_mean_free_path_along_best_axis_1e-16_ohm_m2": 11.6, "resistivity_times_mean_free_path_along_worst_axis_1e-16_ohm_m2": 19.9}, "ground_state": {"method": "r²SCAN", "program": "dft", "energy_above_hull_meV_per_atom": 29, "magnetic_order": "none"}, "notes_on_the_results": {"notes": ["The plasma frequency is 5.05 eV in the ab plane and 4.09 along c, with a root mean square of 4.75. On their own k-mesh, these sums have 0.32 states per eV and atom at the Fermi level.", "The resistivity times λ is 11.6 × 10⁻¹⁶ Ω m² in the ab plane and 19.9 along c, with a harmonic mean of 13.5."]}, "run_times": {"this_property": ["r²SCAN single point with band energies, 4 runs (6 atoms, 576 k-points): from 10 s (bands at 89 k-points) to 16 s (bands at 320 k-points) on 4 vCPUs (AMD EPYC), summing to 55 s.", "r²SCAN single point with band energies (6 atoms, 576 k-points, bands at 556 k-points): 7 s on 16 vCPUs (AMD EPYC).", "BoltzTraP2, band interpolation and Boltzmann transport, 3 runs (6 atoms, 4 bands): from 6 s (264 irreducible k-points) to 10 s (556 irreducible k-points) on 4 vCPUs (AMD EPYC), summing to 23 s.", "Together these used 7.1 vCPU-minutes."]}}